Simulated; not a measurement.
{"formula": "TlAgCeCl6", "space_group": "P-31c", "property": "refractive index and optical absorption", "method": {"name": "r²SCAN+rVV10 by independent particles, moved to HSE06's gap, without excitons, local fields, phonons or spin–orbit coupling", "program": "dft", "known_error": "In our tests on 54 crystals with direct gaps over 1.2 eV, it missed the refractive index measured below the gap by 3% on average, while Abbe numbers were about a quarter too high, and absorption near the edge was often only half the measured."}, "notes": ["The onsets share the error of HSE06's gap. In our three tests on gaps that end in an empty f level, HSE06 without spin–orbit coupling lay 0 to 1.1 eV above the measured optical gap.", "In our tests on five halides of Tl or Pb, HSE06's gap with the coupling was 0.4 to 1.0 eV narrower than the measured one.", "Coordinates of k are in the reciprocal axes of the conventional cell.", "The remaining notes are on the crystal's structure and ground state.", "r²SCAN+rVV10 puts Cu's and Ag's filled d levels too high, so such a compound's gap is typically 1 to 2 eV too narrow, and can close.", "With spin–orbit coupling a gap in r²SCAN+rVV10 is usually too narrow, so it needn't be nearer the real one than the gap without."], "caution": "Some of these results are doubtful; see the notes after them.", "structure": {"cell": {"a": 6.851, "c": 13.601}, "sites": [["Tl", "2b", 0, 0, 0], ["Ag", "2c", "1/3", "2/3", 0.25], ["Ce", "2d", "2/3", "1/3", 0.25], ["Cl", "12i", 0.0086, 0.3688, 0.6358]], "relaxed_in": "r²SCAN+rVV10", "starting_structure": "a calculated one from the Alexandria database"}, "values": {"refractive_index_at_long_wavelengths": 2.02, "electronic_permittivity": 4.07, "refractive_index_at_589_nm": 2.49, "refractive_index_at_589_nm_by_polarisation": {"across c": 2.66, "along c": 2.13}, "birefringence_at_long_wavelengths": 0.071, "birefringence_at_589_nm": 0.528, "abbe_number": null, "onset_of_direct_absorption_at_1_per_μm_eV": 1.9, "onset_above_band_gap_eV": 0.15, "onset_of_direct_absorption_at_10_per_μm_eV": 2.04, "direct_absorption_at_589_nm_per_μm": 13, "efficiency_of_an_ideal_solar_cell_0.5_μm_thick_by_direct_absorption_percent": 23.6}, "ground_state": {"method": "r²SCAN+rVV10", "program": "dft", "energy_above_hull_meV_per_atom": 47, "magnetic_order": "none"}, "notes_on_the_results": {"notes": ["Every transition is moved up by 1.14 eV, which makes the least direct gap 1.75 eV, as in HSE06. That is also its band gap, to within 0.02 eV.", "The transition across r²SCAN+rVV10's least direct gap, at a point near k = (0.66, −0.33, 0.5), is forbidden or nearly so: its Kane energy 2|p|²/m is under 0.01 eV. No transition at that point up to 3.0 eV higher has a mean Kane energy of 1 eV.", "The polarisations' onsets lie close together: their spread, from where one reaches 1 per μm to where all do, is 0.05 eV.", "Up to 9 eV, the mean ε₂, smoothed by 0.1 eV, has 6 peaks, of which the lowest in energy and the most prominent are 3.7 at 2.2 eV, 1.6 at 3.0 eV, 2.8 at 5.6 eV and 4.6 at 7.5 eV.", "Light of 589 nm lies above the direct gap, so the index there is the real part of a complex one, which we haven't tested and which can change fast with the wavelength. The mean index doesn't rise from 656 nm to 486, where it is 2.48 and 1.43, so it has no Abbe number.", "Sunlight (AM1.5G) offers 21.2 mA/cm² above the band gap of 1.74 eV, of which a film 500 nm thick on a mirror, with no reflection at its front, absorbs 17.8. With only the radiative loss of a perfect absorber with that gap, a film's efficiency would be 23.6%. That is as uncertain as the absorption near the edge.", "The shift exceeds the gap that it corrects, so the strength of the absorption near the edge is uncertain. If p, d or f levels of Tl form a band edge, spin–orbit coupling mixes them, which can brighten a weak or forbidden transition, though not one that parity forbids. r²SCAN+rVV10 misplaces the f levels of Ce, so the transitions from or to them are unreliable.", "Spin–orbit coupling, which is left out, narrows the least direct gap by 0.17 eV, and may move the onsets by as much."]}, "run_times": {"this_property": ["HSE06 single point with band energies (18 atoms, 32 k-points, bands at 1 k-point): 3.3 min on 16 vCPUs (Intel Xeon).", "r²SCAN+rVV10 single point with independent-particle optics (18 atoms, 75 k-points, 207 bands, k·p interpolation between the k-points): 3.0 min on 4 vCPUs (Intel Xeon).", "r²SCAN+rVV10 single point with independent-particle optics (18 atoms, 75 k-points, 1 k-point for the optics, 53 empty bands): 22 s on 16 vCPUs (AMD EPYC).", "Together these used 70 vCPU-minutes."]}}